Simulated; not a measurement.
{"formula": "FeIr2", "space_group": "Cm", "property": "Bader charges", "method": {"name": "r²SCAN, with Bader's analysis of the density", "program": "our DFT code", "known_error": "In our tests on over 100 crystals, our DFT code's and VASP's mean charges of an element differed by 0.01 e in the median, and by about 0.3 e at most, in perchlorates, where our DFT code's match a calculation with all the electrons."}, "notes": ["Sites are numbered by element in the order of the structure's list, and are given only where an element's atoms differ by 0.05 e or more.", "A Bader charge is not an oxidation state: in a salt it's usually smaller, and in an alloy it also counts how the atoms share the space.", "Our own script averages the atoms' charges, and gives any maximum of the density on a bond between two like atoms of a non-metal or metalloid to those atoms.", "Electrons between the atoms, as in an electride, count as an atom's unless the density has a maximum there.", "The values leave out spin–orbit coupling.", "The remaining notes are on the crystal's structure and ground state.", "r²SCAN puts the magnetic metals Cr, Fe and Co too low in energy beside many of their compounds, so one that has been made can seem unstable, most of all where that element is among its competing phases.", "r²SCAN can give a metal moments that are too large, or that the real one lacks, and can choose the wrong order."], "values": {"mean_charges_e": {"Fe": 0.68, "Ir": -0.34}, "charges_of_unlike_sites_e": {"Ir1": -0.38, "Ir2": -0.26, "Ir3": -0.29, "Ir4": -0.43}, "mean_basin_volumes_Å3": {"Fe": 10.0, "Ir": 15.5}}, "structure": {"cell": {"a": 9.772, "b": 2.71, "c": 6.382, "beta": 104.5}, "sites": [["Fe", "2a", 0, 0, 0], ["Fe", "2a", 0.3303, 0, 0.6766], ["Ir", "2a", 0.0527, 0, 0.6213], ["Ir", "2a", 0.3876, 0, 0.2829], ["Ir", "2a", 0.6657, 0, 0.3398], ["Ir", "2a", 0.7245, 0, 0.9485]], "relaxed_in": "r²SCAN", "starting_structure": "a calculated one from the Alexandria database"}, "ground_state": {"method": "r²SCAN", "program": "our DFT code", "energy_above_hull_meV_per_atom": 36, "magnetic_order": "antiferromagnetic"}, "run_times": {"this_property": ["Our DFT code, r²SCAN single point with Bader charges (12 atoms, 576 k-points, spin-polarised): 62 s on 16 vCPUs (AMD EPYC)."]}}